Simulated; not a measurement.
{"formula": "Li2CaNpF8", "space_group": "C2", "property": "refractive index and optical absorption", "method": {"name": "r²SCAN by independent particles, moved to HSE06's gap, without excitons, local fields, phonons or spin–orbit coupling", "program": "dft", "known_error": "We have no test on magnets, and in our tests on 54 other crystals with direct gaps over 1.2 eV, it missed the refractive index measured below the gap by 3% on average."}, "notes": ["Spin–orbit coupling, which is left out, splits a partly filled f shell, and may change the gap and this spectrum markedly.", "The onsets share the error of HSE06's gap. We have no test on such magnets, and in our tests on four magnetic dioxides of actinides HSE06 missed the measured gap by 0.3 eV on average.", "The remaining notes are on the crystal's structure and ground state.", "A partly filled 5f shell has several states in r²SCAN, and a calculation can end in one that is up to 0.1 eV per atom above the lowest, with another gap and another ranking of the magnetic orders.", "The ground state's moments on neptunium are the spins alone, without the orbital moments that spin–orbit coupling brings. The real moments on neptunium, and their order, may be quite different, or they may vanish.", "r²SCAN puts the filled 5f levels of neptunium too high and the empty ones too low, so the real gap may be much wider than r²SCAN's, as it was by 1.5 to 2 eV in our tests of three dioxides.", "With spin–orbit coupling a gap in r²SCAN is usually too narrow, so it needn't be nearer the real one than the gap without.", "r²SCAN can choose the wrong magnetic order, or give one to a crystal that really has none."], "caution": "Some of these results are doubtful; see the notes after them.", "structure": {"cell": {"a": 7.289, "b": 10.95, "c": 5.158, "beta": 134.11}, "sites": [["Li", "2a", 0, 0, 0], ["Li", "2b", 0, 0.2337, 0.5], ["Ca", "2a", 0, 0.4923, 0], ["Np", "2b", 0, 0.7459, 0.5], ["F", "4c", 0.1532, 0.9065, 0.8796], ["F", "4c", 0.1621, 0.3188, 0.3852], ["F", "4c", 0.2235, 0.5783, 0.5612], ["F", "4c", 0.2243, 0.6606, 0.0513]], "relaxed_in": "r²SCAN", "starting_structure": "a calculated one from the Alexandria database"}, "values": {"refractive_index_at_long_wavelengths": 1.51, "electronic_permittivity": 2.28, "refractive_index_at_589_nm": 1.52, "refractive_index_at_589_nm_by_polarisation": {"at 10° from c": 1.51, "at 34° from a": 1.51, "along b": 1.53}, "birefringence_at_long_wavelengths": 0.027, "birefringence_at_589_nm": 0.029, "abbe_number": 77, "onset_of_direct_absorption_at_1_per_μm_eV": 4.4, "onset_above_band_gap_eV": 0.32, "onset_of_direct_absorption_at_10_per_μm_eV": 7.14, "direct_absorption_at_589_nm_per_μm": 0, "efficiency_of_an_ideal_solar_cell_0.5_μm_thick_by_direct_absorption_percent": 0.0}, "ground_state": {"method": "r²SCAN", "program": "dft", "energy_above_hull_meV_per_atom": 0, "magnetic_order": "antiferromagnetic"}, "notes_on_the_results": {"notes": ["Every transition is moved up by 2.35 eV, which makes the least direct gap 4.07 eV, as in HSE06. That is also its band gap.", "The transition across r²SCAN's least direct gap is forbidden or nearly so: its Kane energy 2|p|²/m is under 0.01 eV. No transition at that point up to 3.0 eV higher has a mean Kane energy of 1 eV.", "Direct absorption that is under 1 per μm, but can still matter in a thick piece, begins at the least direct gap of 4.07 eV.", "Some polarisation reaches 1 per μm at 4.24 eV, and each has done so by 4.44 eV. But they don't all reach it at once until 7.01 eV.", "Up to 11 eV, the mean ε₂, smoothed by 0.1 eV, has peaks of 1.3 at 8.6 eV and 1.1 at 9.7 eV.", "The shift exceeds the gap that it corrects, so the strength of the absorption near the edge is uncertain. Where that absorption is strong, the index is uncertain too, even at long wavelengths. In a magnet one shift for all transitions is crude, and those within an ion's own shell, which colour many such crystals, are missing. With Np, spin–orbit coupling could lower the edge by anything from almost nothing to about 1.2 eV, and no value from this spectrum is corrected for that. If p, d or f levels of Np form a band edge, spin–orbit coupling mixes them, which can brighten a weak or forbidden transition, though not one that parity forbids, and can shrink the spread between polarisations. r²SCAN misplaces the f levels of Np, so the transitions from or to them are unreliable.", "The remaining notes are on the crystal's structure and ground state.", "Against the structure on which the magnetic orders were first compared, the lowest one's relaxation shifts atoms by up to 0.06 Å."]}, "run_times": {"this_property": ["HSE06 single point with band energies, 2 runs (24 atoms, 30 k-points, bands at 7 k-points, spin-polarised): 8.5 to 15 min each on 16 vCPUs.", "PBEsol+U single point, 2 runs (24 atoms, 12 k-points, spin-polarised): 20 to 80 s each on 4 vCPUs (Intel Xeon).", "PBEsol+U search for the lowest filling of the orbitals (24 atoms, 12 k-points, spin-polarised, light settings): 2.0 min on 4 vCPUs (Intel Xeon).", "r²SCAN single point with independent-particle optics, with its SCF unconverged (24 atoms, 128 k-points, 101 empty bands, spin-polarised): 6.6 min on 16 vCPUs (AMD EPYC).", "r²SCAN single point with independent-particle optics (24 atoms, 128 k-points, 101 empty bands, k·p interpolation between the k-points, spin-polarised): 73 min on 16 vCPUs (AMD EPYC).", "r²SCAN single point with independent-particle optics (24 atoms, 128 k-points, 1 k-point for the optics, 68 empty bands, spin-polarised): 12 min on 32 vCPUs (Intel Xeon).", "Together these used 34 vCPU-hours."]}}